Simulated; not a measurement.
{"formula": "Ag2MgGeTe4", "space_group": "I-42m", "property": "electronic permittivity and Born charges", "method": {"name": "HSE06 perturbation theory, with the ions held, on the structure from r²SCAN+rVV10", "program": "dft", "known_error": "In our tests of HSE06 on 19 crystals without moments, the electronic permittivity was typically 2% from the measured one, and at worst 35% too low."}, "notes": ["The structure's stability wasn't tested in HSE06.", "The remaining notes are on the crystal's structure and ground state.", "The ground state's two gaps alone don't show whether spin–orbit coupling has inverted the bands.", "r²SCAN+rVV10 puts Cu's and Ag's filled d levels too high, so such a compound's gap is typically 0.6 to 1.1 eV too narrow, and can close.", "With spin–orbit coupling a gap in r²SCAN+rVV10 is usually too narrow, unless the bands are inverted, so it needn't be nearer the real one than the gap without."], "caution": "Some of these results are doubtful; see the notes after them.", "values": {"electronic_permittivity": null, "refractive_index": null, "principal_refractive_indices": null, "birefringence": null, "reflectance_below_the_gap": null, "electronic_polarisability_Å3_per_formula_unit": null, "electronic_permittivity_tensor": null, "born_charges_e": null}, "structure": {"cell": {"a": 6.314, "c": 12.623}, "sites": [["Ag", "4d", 0, 0.5, 0.25], ["Mg", "2a", 0, 0, 0], ["Ge", "2b", 0, 0, 0.5], ["Te", "8i", 0.2353, 0.2353, 0.3769]], "relaxed_in": "r²SCAN+rVV10", "starting_structure": "a calculated one, made by putting other elements into a structure from the Materials Project or the Crystallography Open Database and relaxing it with the learned potential PET-OMat"}, "ground_state": {"method": "r²SCAN+rVV10", "program": "dft", "energy_above_hull_meV_per_atom": 37, "magnetic_order": "none"}, "notes_on_the_results": {"notes": ["The numbers that follow are only as calculated, and are too unsure to count as results. The response to a field didn't converge with the k-points of our usual mesh, and no finer one was run.", "Electronic permittivity ε∞, with the ions held: 7.32 in the plane of a and b and 8.21 along c, with a mean of 7.61. Well below the gap and above the vibrations, the mean gives a refractive index of 2.759, and the birefringence is 0.160, with the higher index for a field along c.", "Born charges in e, as means over directions: Ag +1.06, Mg +2.12 (principal values +1.39, +2.49 and +2.49), Ge +2.35, Te −1.65 (principal values −2.26, −1.53 and −1.16).", "Where the gap without exact exchange is narrow or closed, as it is here, HSE06's electronic permittivity can be far off.", "Spin–orbit coupling more than halves the gap in r²SCAN+rVV10, so these values, which leave it out, may be far off."]}, "run_times": {"this_property": ["HSE06 single point (8 atoms, 32 k-points): 21 s on 16 vCPUs (AMD EPYC).", "HSE06 DFPT permittivity and Born charges with their ground state (8 atoms, 32 k-points): 7.5 min on 32 vCPUs (AMD EPYC).", "Together these used 4.1 vCPU-hours."]}}